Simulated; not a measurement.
{"material": "Ti₂AlC on Ge(001)", "family": "metallic compounds on silicon and germanium", "design": {"semiconductor": "Ge", "face": "(001)", "contact": "Ti2AlC"}, "name": "Ti₂AlC on Ge(001)", "semiconductor": "Ge", "semiconductor_face": "(001)", "contact": "Ti2AlC", "contact_structure": "MAX phase", "contact_space_group": "P6_3/mmc", "spin": "none, so any magnetic order is left out", "terminating_element": null, "segregated_element": null, "method": "Periodic cells of alternating semiconductor and contact, each with two interfaces and its own orientation of the contact, which takes the strain. The learned potential PET-MAD chose each cell's endings and arrangement. Our DFT code then relaxed all but the semiconductor's middle in r²SCAN (PAW, 480 eV). A barrier joins r²SCAN's Fermi level to the bulk's HSE06 band edges through the electrostatic potential in that middle, with spin–orbit coupling in the valence edge. It and the interface energy are means of the cell's two interfaces. The interface energy is against the bulk semiconductor and the strained contact, whose strain energy is the learned potential's, at the chemical potentials given, which are in the middle of any range that is left free, and against the pure element for any added atoms. That with no reservoir has each cell at the potentials that favour it least, of those that the two crystals allow. A relaxation has settled once its forces are under 0.12 eV/Å and the next step promises under 0.03 eV, or once they are under 0.35 eV/Å and two steps have gained under 0.03 eV.", "check_against_measurements": {"summary": "This method failed its comparison with measurements on such contacts. Against published barriers of 12 compound contacts on Si and Ge, half of them sputtered nitrides and most with one reading, it was 0.30 eV off (root mean square). The difference between two contacts was 0.36 eV off, which is worse than the 0.26 eV of predicting none, and had the right sign in only 7 of 18 pairs that differ by 0.2 eV or more. Three of the nitrides, including the worst miss, had an amorphous layer at the interface, which the calculation lacks, but it fails without them too. SiGe and interface energies are unchecked. So these values are this method's, and aren't known to be a real contact's.", "properties": {}}, "known_limit": "In the comparison with measurements, six of the seven contacts on Ge whose electron barriers were calculated under 0.35 eV measure 0.49 to 0.60 eV. So a low calculated electron barrier on Ge, or a high one for holes, is probably not a real contact's.", "notes": ["every interface is clean and at 0 K; the search lets the outer 3 to 4 Å of each crystal mix, which for a reactive metal can take up most or all of the contact, as that may be only 11 Å thick", "the search is short and can miss the lowest arrangement, and the barriers have no image lowering or band bending", "the k-mesh is shifted to leave out the zone's centre, so states at a band's very edge aren't sampled; a negative barrier means that the Fermi level lies in the band, and its size is rough", "VASP supplied the band edges' small steps from the k-mesh to the true extrema, and the spin–orbit shift"], "caution": "Some of these results are doubtful; see the notes after them.", "electron_barrier_eV": 0.42, "hole_barrier_eV": 0.23, "hse06_band_gap_eV": 0.65, "interface_energy_J_per_m2": 0.02, "interface_energy_with_no_reservoir_J_per_m2": 1.45, "values_are": "means over the cells", "cells_without_a_result": 0, "barrier_standard_error_eV": 0.1, "barrier_standard_error_is": "from the 0.14 eV by which such a contact's cells usually scatter", "chemical_potentials_against_the_elements_eV": {"Ge": 0.0, "Ti": -0.55, "Al": -1.1, "C": -1.1}, "cells": [{"contact_face": "(0001)", "contact_strains_percent": [3.3, -3.5], "area_angstrom2": 96.6, "formula": "C36Al24Ge87Ti75", "electron_barrier_eV": 0.42, "hole_barrier_eV": 0.23, "interface_energy_J_per_m2": -0.04, "depth_of_the_deepest_atom_whose_bonding_differs_from_the_bulks_angstrom": 5.6, "k_mesh": [4, 4, 1], "largest_force_eV_per_angstrom": 0.074, "relaxation_settled": true, "thickest_mixed_layer_angstrom": 0.8, "contact_atoms": 135, "contact_atoms_over_3.6_angstrom_from_the_semiconductors": 95, "structure_from_the_learned_potential": {"lattice_angstrom": [[4.013, 8.027, 0.0], [-8.027, 8.027, 0.0], [-3.714, -0.307, 38.465]], "species": ["Ti", "Ti", "Ti", "Ti", "Ti", "Ti", "Ti", "Ti", "Ti", "Ti", "Ti", "Ti", "C", "C", "C", "C", "C", "C", "C", "C", "C", "C", "C", "C", "Ti", "Ti", "Ti", "Ti", "Ti", "Ti", "Ti", "Ti", "Ti", "Ti", "Ti", "Ti", "Ge", "Ge", "Ge", "Ge", "Ge", "Ge", "Ge", "Ge", "Ge", "Ti", "Ti", "Ge", "Ge", "Ge", "Ge", "Ge", "Ge", "Ge", "Ge", "Ge", "Ge", "Ge", "Ge", "Ge", "Ge", "Ge", "Ge", "Ge", "Ge", "Ge", "Ge", "Ge", "Ge", "Ge", "Ge", "Ge", "Ge", "Ge", "Ge", "Ge", "Ge", "Ge", "Ge", "Ge", "Ge", "Ge", "Ge", "Ge", "Ge", "Ge", "Ge", "Ge", "Ge", "Ge", "Ge", "Ge", "Ge", "Ge", "Ge", "Ge", "Ge", "Ge", "Ge", "Ge", "Ge", "Ge", "Ge", "Ge", "Ge", "Ge", "Ge", "Ge", "Ge", "Ge", "Ge", "Ge", "Ge", "Ge", "Ti", "Ge", "Ge", "Ge", "Ge", "Ge", "Ge", "Ge", "Ge", "Ge", "Ge", "Ge", "Ti", "Ti", "Ti", "Ti", "Ti", "Ti", "Ti", "Ti", "Ti", "Ti", "Ti", "Ti", "C", "C", "C", "C", "C", "C", "C", "C", "C", "C", "C", "C", "Ti", "Ti", "Ti", "Ti", "Ti", "Ti", "Ti", "Ti", "Ti", "Ti", "Ti", "Ti", "Al", "Al", "Al", "Al", "Al", "Al", "Al", "Al", "Al", "Al", "Al", "Al", "Ti", "Ti", "Ti", "Ti", "Ti", "Ti", "Ti", "Ti", "Ti", "Ti", "Ti", "Ti", "C", "C", "C", "C", "C", "C", "C", "C", "C", "C", "C", "C", "Ti", "Ti", "Ti", "Ti", "Ti", "Ti", "Ti", "Ti", "Ti", "Ti", "Ti", "Ti", "Al", "Al", "Al", "Al", "Al", "Al", "Al", "Al", "Al", "Al", "Al", "Al"], "cartesian_positions_angstrom": [[-3.366, 10.427, -13.396], [-6.385, 10.43, -13.384], [-0.36, 10.424, -13.376], [-1.366, 2.404, -13.37], [1.311, 7.73, -13.369], [-1.699, 7.73, -13.368], [-5.05, 13.104, -13.357], [-4.706, 7.722, -13.359], [-3.694, 15.761, -13.352], [-2.033, 13.108, -13.347], [-0.031, 5.066, -13.337], [-3.041, 5.072, -13.341], [-4.817, 9.52, -12.267], [-1.803, 9.511, -12.252], [0.195, 1.514, -12.22], [1.177, 9.514, -12.232], [-3.508, 12.222, -12.212], [1.513, 4.173, -12.203], [2.878, 6.836, -12.201], [-0.148, 6.844, -12.204], [-3.163, 6.842, -12.197], [-1.487, 4.162, -12.186], [-6.159, 6.831, -12.178], [-0.496, 12.216, -12.182], [2.727, 8.652, -11.126], [-6.251, 8.645, -11.102], [-1.987, 11.294, -11.109], [-4.96, 11.28, -11.094], [-3.249, 8.659, -11.092], [-2.969, 3.257, -11.066], [-0.263, 8.598, -11.054], [-1.612, 5.958, -11.029], [1.418, 5.976, -11.017], [0.079, 3.261, -11.002], [-3.611, 13.967, -11.002], [-4.613, 5.95, -10.981], [-6.392, 10.192, -9.035], [-1.726, 2.131, -9.048], [-1.272, 10.005, -9.006], [-5.601, 12.746, -8.928], [-2.287, 7.485, -8.892], [-2.4, 4.658, -8.85], [2.101, 7.582, -8.756], [-1.978, 12.559, -8.705], [-6.135, 7.563, -8.664], [-3.853, 10.081, -8.569], [-0.058, 5.934, -8.302], [-0.06, 3.415, -7.611], [-0.042, 8.354, -7.411], [-4.134, 7.878, -7.163], [-3.936, 12.241, -7.147], [-4.075, 4.196, -7.124], [-4.046, 15.864, -7.104], [-0.004, 1.87, -5.71], [-0.013, 5.991, -5.766], [0.017, 10.143, -5.713], [-4.016, 6.048, -5.596], [-4.014, 10.039, -5.734], [-4.009, 14.036, -5.575], [-6.02, 6.02, -4.257], [-6.02, 10.033, -4.257], [2.007, 6.02, -4.257], [-2.007, 2.007, -4.257], [-2.007, 6.02, -4.257], [-2.007, 10.033, -4.257], [-6.02, 8.027, -2.838], [-6.02, 12.04, -2.838], [2.007, 8.027, -2.838], [-2.007, 4.013, -2.838], [-2.007, 8.027, -2.838], [-2.007, 12.04, -2.838], [-4.013, 4.013, -1.419], [-4.013, 8.027, -1.419], [-4.013, 12.04, -1.419], [-8.027, 8.027, -1.419], [0.0, 4.013, -1.419], [0.0, 8.027, -1.419], [-4.013, 6.02, 0.0], [-4.013, 10.033, 0.0], [-4.013, 14.047, 0.0], [0.0, 2.007, 0.0], [0.0, 6.02, 0.0], [0.0, 10.033, 0.0], [-2.007, 2.007, 1.419], [-2.007, 6.02, 1.419], [-2.007, 10.033, 1.419], [-6.02, 6.02, 1.419], [-6.02, 10.033, 1.419], [2.007, 6.02, 1.419], [-2.007, 4.013, 2.838], [-2.007, 8.027, 2.838], [-2.007, 12.04, 2.838], [-6.02, 8.027, 2.838], [-6.02, 12.04, 2.838], [2.007, 8.027, 2.838], [-8.027, 8.027, 4.257], [0.0, 4.013, 4.257], [0.0, 8.027, 4.257], [-4.013, 4.013, 4.257], [-4.013, 8.027, 4.257], [-4.013, 12.04, 4.257], [-0.048, 1.992, 5.728], [0.089, 6.004, 5.784], [0.048, 10.05, 5.726], [-3.875, 5.997, 5.654], [-4.029, 10.057, 5.712], [-3.945, 14.05, 5.669], [-2.217, 7.814, 7.464], [-1.974, 4.94, 6.932], [-2.005, 10.861, 6.942], [-1.867, 13.405, 6.861], [-6.058, 9.937, 7.173], [2.33, 5.947, 7.4], [1.994, 10.05, 7.39], [0.022, 5.946, 8.58], [-6.225, 11.63, 8.996], [2.073, 7.98, 9.032], [-3.836, 8.435, 9.314], [0.264, 11.072, 9.218], [-0.62, 8.443, 9.334], [-6.59, 8.503, 9.196], [-0.671, 3.265, 9.264], [-2.632, 10.9, 9.317], [-5.578, 5.941, 9.233], [-4.132, 13.319, 9.293], [-2.423, 5.581, 9.345], [3.642, 7.43, 11.282], [1.938, 10.136, 11.351], [-4.072, 10.1, 11.368], [-3.786, 4.767, 11.362], [-1.037, 10.108, 11.385], [0.931, 2.119, 11.347], [0.632, 7.426, 11.376], [-2.356, 7.426, 11.379], [-2.725, 12.769, 11.392], [2.273, 4.769, 11.374], [-0.756, 4.802, 11.392], [-5.378, 7.467, 11.379], [-0.516, 1.19, 12.468], [2.186, 6.545, 12.506], [0.499, 9.213, 12.533], [-2.202, 3.873, 12.526], [-4.202, 11.891, 12.53], [-2.52, 9.217, 12.538], [-2.851, 14.574, 12.509], [0.81, 3.874, 12.528], [-1.189, 11.886, 12.567], [-3.853, 6.548, 12.538], [-5.536, 9.227, 12.536], [-0.84, 6.553, 12.561], [2.058, 8.321, 13.659], [-0.641, 2.965, 13.674], [-7.004, 8.324, 13.659], [0.374, 10.993, 13.694], [-4.309, 13.681, 13.675], [-2.65, 10.992, 13.702], [-5.66, 10.998, 13.681], [0.717, 5.65, 13.686], [-0.964, 8.327, 13.702], [-5.32, 5.654, 13.695], [-3.979, 8.326, 13.697], [-2.312, 5.644, 13.696], [-3.776, 4.748, 15.967], [1.919, 10.09, 15.96], [3.583, 7.428, 15.955], [-2.776, 12.78, 15.964], [-1.099, 10.1, 15.97], [0.586, 7.426, 15.961], [2.249, 4.749, 15.96], [-4.116, 10.102, 15.967], [-2.439, 7.425, 15.967], [-0.761, 4.741, 15.96], [0.901, 2.069, 15.956], [-5.458, 7.432, 15.961], [0.37, 10.995, 18.245], [2.042, 8.321, 18.246], [-4.314, 13.672, 18.244], [-2.642, 10.996, 18.245], [-0.968, 8.32, 18.244], [0.704, 5.645, 18.242], [-5.653, 10.996, 18.244], [-3.98, 8.321, 18.245], [-2.306, 5.644, 18.244], [-0.635, 2.968, 18.245], [-6.99, 8.321, 18.246], [-5.318, 5.646, 18.244], [-1.182, 11.892, 19.39], [0.491, 9.217, 19.392], [2.163, 6.541, 19.389], [-4.192, 11.893, 19.39], [-2.52, 9.217, 19.392], [-0.847, 6.541, 19.389], [0.825, 3.866, 19.39], [-5.53, 9.217, 19.392], [-3.857, 6.541, 19.39], [-2.185, 3.866, 19.39], [-0.513, 1.19, 19.393], [-2.854, 14.568, 19.39], [-3.736, 4.764, 20.54], [1.949, 10.115, 20.544], [3.623, 7.437, 20.542], [-2.732, 12.79, 20.54], [-1.06, 10.115, 20.543], [0.613, 7.438, 20.541], [2.284, 4.765, 20.54], [-4.07, 10.115, 20.542], [-2.396, 7.438, 20.542], [-0.725, 4.765, 20.54], [0.947, 2.088, 20.544], [-5.407, 7.438, 20.542], [0.396, 11.03, 22.824], [2.077, 8.332, 22.823], [-4.275, 13.685, 22.829], [-2.608, 11.029, 22.824], [-0.927, 8.336, 22.825], [0.738, 5.668, 22.829], [-5.613, 11.032, 22.818], [-3.941, 8.336, 22.822], [-2.277, 5.66, 22.826], [-0.604, 3.005, 22.817], [-6.954, 8.33, 22.82], [-5.282, 5.656, 22.828]]}, "structure_relaxed_in_r2scan": {"lattice_angstrom": [[4.013, 8.027, 0.0], [-8.027, 8.027, 0.0], [-3.741, -0.328, 38.429]], "species": ["Ti", "Ti", "Ti", "Ti", "Ti", "Ti", "Ti", "Ti", "Ti", "Ti", "Ti", "Ti", "C", "C", "C", "C", "C", "C", "C", "C", "C", "C", "C", "C", "Ti", "Ti", "Ti", "Ti", "Ti", "Ti", "Ti", "Ti", "Ti", "Ti", "Ti", "Ti", "Ge", "Ge", "Ge", "Ge", "Ge", "Ge", "Ge", "Ge", "Ge", "Ti", "Ti", "Ge", "Ge", "Ge", "Ge", "Ge", "Ge", "Ge", "Ge", "Ge", "Ge", "Ge", "Ge", "Ge", "Ge", "Ge", "Ge", "Ge", "Ge", "Ge", "Ge", "Ge", "Ge", "Ge", "Ge", "Ge", "Ge", "Ge", "Ge", "Ge", "Ge", "Ge", "Ge", "Ge", "Ge", "Ge", "Ge", "Ge", "Ge", "Ge", "Ge", "Ge", "Ge", "Ge", "Ge", "Ge", "Ge", "Ge", "Ge", "Ge", "Ge", "Ge", "Ge", "Ge", "Ge", "Ge", "Ge", "Ge", "Ge", "Ge", "Ge", "Ge", "Ge", "Ge", "Ge", "Ge", "Ge", "Ge", "Ti", "Ge", "Ge", "Ge", "Ge", "Ge", "Ge", "Ge", "Ge", "Ge", "Ge", "Ge", "Ti", "Ti", "Ti", "Ti", "Ti", "Ti", "Ti", "Ti", "Ti", "Ti", "Ti", "Ti", "C", "C", "C", "C", "C", "C", "C", "C", "C", "C", "C", "C", "Ti", "Ti", "Ti", "Ti", "Ti", "Ti", "Ti", "Ti", "Ti", "Ti", "Ti", "Ti", "Al", "Al", "Al", "Al", "Al", "Al", "Al", "Al", "Al", "Al", "Al", "Al", "Ti", "Ti", "Ti", "Ti", "Ti", "Ti", "Ti", "Ti", "Ti", "Ti", "Ti", "Ti", "C", "C", "C", "C", "C", "C", "C", "C", "C", "C", "C", "C", "Ti", "Ti", "Ti", "Ti", "Ti", "Ti", "Ti", "Ti", "Ti", "Ti", "Ti", "Ti", "Al", "Al", "Al", "Al", "Al", "Al", "Al", "Al", "Al", "Al", "Al", "Al"], "cartesian_positions_angstrom": [[-3.344, 10.447, -13.394], [-6.37, 10.454, -13.387], [-0.328, 10.439, -13.368], [-1.337, 2.42, -13.371], [1.341, 7.746, -13.351], [-1.666, 7.746, -13.359], [-5.023, 13.122, -13.346], [-4.68, 7.742, -13.356], [-3.666, 15.771, -13.343], [-2.003, 13.129, -13.339], [-0.006, 5.084, -13.334], [-3.019, 5.088, -13.342], [-4.794, 9.544, -12.271], [-1.771, 9.524, -12.261], [0.219, 1.533, -12.226], [1.215, 9.525, -12.226], [-3.482, 12.24, -12.208], [1.537, 4.192, -12.203], [2.909, 6.847, -12.187], [-0.116, 6.856, -12.198], [-3.132, 6.855, -12.212], [-1.469, 4.182, -12.19], [-6.127, 6.848, -12.167], [-0.47, 12.236, -12.172], [2.775, 8.663, -11.116], [-6.225, 8.674, -11.11], [-1.956, 11.302, -11.122], [-4.942, 11.293, -11.088], [-3.22, 8.682, -11.101], [-2.936, 3.274, -11.083], [-0.221, 8.611, -11.032], [-1.586, 5.967, -11.029], [1.447, 5.983, -11.01], [0.09, 3.29, -11.016], [-3.566, 13.979, -10.994], [-4.572, 5.988, -10.988], [-6.444, 10.246, -9.065], [-1.743, 2.134, -9.057], [-1.382, 9.934, -9.044], [-5.556, 12.77, -8.938], [-2.394, 7.442, -8.943], [-2.419, 4.651, -8.867], [2.066, 7.595, -8.764], [-2.064, 12.497, -8.723], [-6.139, 7.621, -8.696], [-3.941, 9.985, -8.565], [-0.102, 5.947, -8.308], [-0.09, 3.444, -7.572], [-0.094, 8.369, -7.435], [-4.156, 7.852, -7.114], [-3.965, 12.203, -7.118], [-4.135, 4.189, -7.142], [-4.045, 15.849, -7.114], [-0.014, 1.851, -5.706], [-0.004, 5.987, -5.771], [0.018, 10.151, -5.722], [-4.022, 6.017, -5.587], [-4.017, 10.015, -5.719], [-4.012, 14.022, -5.574], [-6.02, 6.02, -4.257], [-6.02, 10.033, -4.257], [2.007, 6.02, -4.257], [-2.007, 2.007, -4.257], [-2.007, 6.02, -4.257], [-2.007, 10.033, -4.257], [-6.02, 8.027, -2.838], [-6.02, 12.04, -2.838], [2.007, 8.027, -2.838], [-2.007, 4.013, -2.838], [-2.007, 8.027, -2.838], [-2.007, 12.04, -2.838], [-4.013, 4.013, -1.419], [-4.013, 8.027, -1.419], [-4.013, 12.04, -1.419], [-8.027, 8.027, -1.419], [0.0, 4.013, -1.419], [0.0, 8.027, -1.419], [-4.013, 6.02, 0.0], [-4.013, 10.033, 0.0], [-4.013, 14.047, 0.0], [0.0, 2.007, 0.0], [0.0, 6.02, 0.0], [0.0, 10.033, 0.0], [-2.007, 2.007, 1.419], [-2.007, 6.02, 1.419], [-2.007, 10.033, 1.419], [-6.02, 6.02, 1.419], [-6.02, 10.033, 1.419], [2.007, 6.02, 1.419], [-2.007, 4.013, 2.838], [-2.007, 8.027, 2.838], [-2.007, 12.04, 2.838], [-6.02, 8.027, 2.838], [-6.02, 12.04, 2.838], [2.007, 8.027, 2.838], [-8.027, 8.027, 4.257], [0.0, 4.013, 4.257], [0.0, 8.027, 4.257], [-4.013, 4.013, 4.257], [-4.013, 8.027, 4.257], [-4.013, 12.04, 4.257], [-0.048, 1.99, 5.739], [0.154, 5.994, 5.741], [0.049, 10.074, 5.784], [-4.046, 5.992, 5.565], [-4.04, 10.063, 5.725], [-3.965, 14.054, 5.652], [-2.206, 8.241, 7.559], [-2.047, 5.895, 6.88], [-2.03, 10.928, 6.953], [-1.936, 13.463, 6.904], [-6.074, 9.978, 7.211], [2.411, 5.863, 7.457], [2.029, 9.88, 7.413], [0.121, 5.851, 8.557], [-6.314, 11.641, 9.063], [2.118, 7.906, 9.059], [-3.893, 8.488, 9.351], [0.213, 11.063, 9.208], [-0.576, 8.407, 9.367], [-6.65, 8.471, 9.186], [-0.757, 3.201, 9.228], [-2.662, 10.947, 9.341], [-5.575, 5.954, 9.26], [-4.099, 13.256, 9.316], [-2.349, 5.439, 9.304], [3.654, 7.414, 11.278], [1.936, 10.113, 11.365], [-4.066, 10.104, 11.386], [-3.776, 4.761, 11.349], [-1.045, 10.108, 11.389], [0.93, 2.107, 11.346], [0.647, 7.4, 11.381], [-2.361, 7.419, 11.346], [-2.709, 12.767, 11.405], [2.279, 4.78, 11.38], [-0.729, 4.773, 11.368], [-5.377, 7.471, 11.372], [-0.51, 1.18, 12.456], [2.2, 6.542, 12.503], [0.504, 9.199, 12.522], [-2.19, 3.861, 12.506], [-4.192, 11.893, 12.526], [-2.516, 9.204, 12.527], [-2.839, 14.572, 12.501], [0.815, 3.866, 12.511], [-1.171, 11.882, 12.553], [-3.845, 6.546, 12.505], [-5.532, 9.227, 12.529], [-0.833, 6.538, 12.527], [2.069, 8.315, 13.651], [-0.636, 2.958, 13.657], [-6.999, 8.32, 13.646], [0.384, 10.988, 13.676], [-4.297, 13.681, 13.67], [-2.637, 10.986, 13.692], [-5.657, 10.999, 13.666], [0.724, 5.64, 13.668], [-0.958, 8.309, 13.674], [-5.305, 5.656, 13.679], [-3.97, 8.315, 13.679], [-2.306, 5.639, 13.664], [-3.813, 4.72, 15.937], [1.879, 10.067, 15.934], [3.552, 7.397, 15.933], [-2.809, 12.759, 15.94], [-1.133, 10.062, 15.941], [0.545, 7.397, 15.933], [2.215, 4.72, 15.937], [-4.151, 10.073, 15.942], [-2.475, 7.387, 15.938], [-0.799, 4.717, 15.929], [0.86, 2.042, 15.93], [-5.492, 7.403, 15.936], [0.37, 10.992, 18.216], [2.044, 8.315, 18.217], [-4.311, 13.667, 18.216], [-2.639, 10.991, 18.215], [-0.967, 8.314, 18.216], [0.706, 5.64, 18.215], [-5.649, 10.991, 18.218], [-3.978, 8.317, 18.216], [-2.305, 5.638, 18.216], [-0.633, 2.964, 18.216], [-6.986, 8.317, 18.218], [-5.315, 5.64, 18.215], [-1.182, 11.887, 19.364], [0.49, 9.212, 19.363], [2.163, 6.537, 19.363], [-4.192, 11.888, 19.363], [-2.52, 9.212, 19.365], [-0.847, 6.536, 19.363], [0.824, 3.861, 19.363], [-5.53, 9.213, 19.368], [-3.857, 6.537, 19.361], [-2.185, 3.86, 19.365], [-0.513, 1.186, 19.366], [-2.854, 14.564, 19.364], [-3.739, 4.759, 20.513], [1.946, 10.109, 20.515], [3.621, 7.433, 20.514], [-2.734, 12.786, 20.513], [-1.063, 10.108, 20.514], [0.61, 7.433, 20.512], [2.281, 4.759, 20.512], [-4.072, 10.111, 20.514], [-2.4, 7.433, 20.514], [-0.728, 4.759, 20.513], [0.943, 2.085, 20.516], [-5.408, 7.431, 20.514], [0.435, 11.039, 22.789], [2.117, 8.346, 22.792], [-4.24, 13.697, 22.796], [-2.56, 11.04, 22.793], [-0.884, 8.347, 22.799], [0.78, 5.68, 22.799], [-5.571, 11.051, 22.792], [-3.896, 8.343, 22.795], [-2.237, 5.676, 22.797], [-0.569, 3.019, 22.786], [-6.91, 8.339, 22.789], [-5.239, 5.67, 22.797]]}}, {"contact_face": "(0001)", "contact_strains_percent": [-1.7, -5.4], "area_angstrom2": 112.7, "formula": "C45Al30Ge100Ti94", "electron_barrier_eV": 0.41, "hole_barrier_eV": 0.24, "interface_energy_J_per_m2": 0.08, "depth_of_the_deepest_atom_whose_bonding_differs_from_the_bulks_angstrom": 5.7, "k_mesh": [4, 2, 1], "largest_force_eV_per_angstrom": 0.143, "relaxation_settled": false, "thickest_mixed_layer_angstrom": 0.8, "contact_atoms": 169, "contact_atoms_over_3.6_angstrom_from_the_semiconductors": 121, "structure_from_the_learned_potential": {"lattice_angstrom": [[4.013, 8.027, 0.0], [-12.04, 4.013, 0.0], [2.746, -2.726, 38.688]], "species": ["Ti", "Ti", "Ti", "Ti", "Ti", "Ti", "Ti", "Ti", "Ti", "Ti", "Ti", "Ti", "Ti", "Ti", "Ti", "C", "C", "C", "C", "C", "C", "C", "C", "C", "C", "C", "C", "C", "C", "C", "Ti", "Ti", "Ti", "Ti", "Ti", "Ti", "Ti", "Ti", "Ti", "Ti", "Ti", "Ti", "Ti", "Ti", "Ti", "Ge", "Ge", "Ge", "Ge", "Ge", "Ge", "Ge", "Ge", "Ge", "Ge", "Ge", "Ti", "Ti", "Ge", "Ge", "Ge", "Ge", "Ge", "Ge", "Ge", "Ge", "Ge", "Ge", "Ge", "Ge", "Ge", "Ge", "Ge", "Ge", "Ge", "Ge", "Ge", "Ge", "Ge", "Ge", "Ge", "Ge", "Ge", "Ge", "Ge", "Ge", "Ge", "Ge", "Ge", "Ge", "Ge", "Ge", "Ge", "Ge", "Ge", "Ge", "Ge", "Ge", "Ge", "Ge", "Ge", "Ge", "Ge", "Ge", "Ge", "Ge", "Ge", "Ge", "Ge", "Ge", "Ge", "Ge", "Ge", "Ge", "Ge", "Ge", "Ge", "Ge", "Ge", "Ge", "Ge", "Ge", "Ge", "Ge", "Ge", "Ge", "Ge", "Ge", "Ge", "Ge", "Ge", "Ge", "Ge", "Ge", "Ge", "Ti", "Ti", "Ge", "Ge", "Ge", "Ge", "Ge", "Ge", "Ge", "Ge", "Ge", "Ge", "Ge", "Ge", "Ti", "Ti", "Ti", "Ti", "Ti", "Ti", "Ti", "Ti", "Ti", "Ti", "Ti", "Ti", "Ti", "Ti", "Ti", "C", "C", "C", "C", "C", "C", "C", "C", "C", "C", "C", "C", "C", "C", "C", "Ti", "Ti", "Ti", "Ti", "Ti", "Ti", "Ti", "Ti", "Ti", "Ti", "Ti", "Ti", "Ti", "Ti", "Ti", "Al", "Al", "Al", "Al", "Al", "Al", "Al", "Al", "Al", "Al", "Al", "Al", "Al", "Al", "Al", "Ti", "Ti", "Ti", "Ti", "Ti", "Ti", "Ti", "Ti", "Ti", "Ti", "Ti", "Ti", "Ti", "Ti", "Ti", "C", "C", "C", "C", "C", "C", "C", "C", "C", "C", "C", "C", "C", "C", "C", "Ti", "Ti", "Ti", "Ti", "Ti", "Ti", "Ti", "Ti", "Ti", "Ti", "Ti", "Ti", "Ti", "Ti", "Ti", "Al", "Al", "Al", "Al", "Al", "Al", "Al", "Al", "Al", "Al", "Al", "Al", "Al", "Al", "Al"], "cartesian_positions_angstrom": [[-7.419, 3.006, -13.52], [-1.786, 8.627, -13.508], [-6.085, 5.685, -13.504], [-3.112, 5.961, -13.501], [-4.454, 3.263, -13.502], [-4.742, 8.336, -13.492], [-0.174, 6.217, -13.47], [-6.363, 10.775, -13.472], [2.755, 6.494, -13.455], [1.17, 8.909, -13.464], [-1.515, 3.548, -13.455], [-9.042, 5.414, -13.457], [1.418, 3.804, -13.441], [-7.689, 8.078, -13.455], [0.079, 1.141, -13.424], [-4.54, 4.994, -12.372], [-4.819, 10.042, -12.346], [-0.256, 7.952, -12.316], [-5.881, 2.275, -12.335], [-7.51, 4.708, -12.323], [-6.156, 7.334, -12.304], [-3.215, 7.65, -12.314], [-1.595, 5.248, -12.291], [1.327, 5.495, -12.264], [-7.761, 9.797, -12.268], [0.002, 2.854, -12.249], [2.689, 8.19, -12.25], [-2.952, 2.566, -12.271], [-10.452, 4.427, -12.248], [-9.09, 7.09, -12.254], [-5.959, 3.986, -11.25], [-6.213, 9.029, -11.174], [-1.67, 6.988, -11.165], [1.241, 7.219, -11.132], [-9.182, 8.809, -11.124], [-3.055, 4.295, -11.143], [-8.904, 3.679, -11.118], [-3.286, 9.373, -11.148], [-1.426, 1.892, -11.061], [-10.514, 6.139, -11.037], [-4.609, 6.638, -11.053], [-4.362, 1.587, -11.041], [-0.112, 4.535, -11.016], [-7.565, 6.36, -11.045], [-7.845, 11.47, -10.992], [-7.058, 3.09, -9.1], [-6.086, 10.367, -9.047], [2.469, 6.301, -8.994], [-2.566, 5.943, -9.042], [-5.116, 4.765, -9.037], [1.574, 8.776, -8.967], [-9.545, 4.971, -8.89], [-1.917, 3.487, -8.796], [-2.202, 8.551, -8.828], [-9.998, 7.711, -8.768], [-6.056, 7.767, -8.756], [-0.093, 6.446, -8.466], [0.022, 1.783, -8.352], [-7.843, 11.4, -7.569], [-0.218, 8.609, -7.269], [-4.092, 8.04, -7.226], [-8.003, 7.784, -7.181], [0.049, 4.089, -7.147], [-3.775, 4.174, -7.108], [-8.131, 3.955, -7.065], [0.005, 1.917, -5.751], [-0.004, 6.186, -5.742], [-7.982, 5.928, -5.645], [-8.006, 9.82, -5.714], [-4.045, 2.253, -5.597], [-3.974, 6.132, -5.665], [-4.075, 9.967, -5.679], [-6.02, 10.033, -4.257], [-10.033, 6.02, -4.257], [-6.02, 2.007, -4.257], [-6.02, 6.02, -4.257], [2.007, 6.02, -4.257], [-2.007, 2.007, -4.257], [-2.007, 6.02, -4.257], [-10.033, 4.013, -2.838], [-10.033, 8.027, -2.838], [-6.02, 4.013, -2.838], [-6.02, 8.027, -2.838], [2.007, 8.027, -2.838], [-2.007, 4.013, -2.838], [-2.007, 8.027, -2.838], [-4.013, 8.027, -1.419], [-8.027, 4.013, -1.419], [0.0, 8.027, -1.419], [-4.013, 4.013, -1.419], [-8.027, 8.027, -1.419], [0.0, 0.0, -1.419], [0.0, 4.013, -1.419], [-4.013, 10.033, 0.0], [-8.027, 6.02, 0.0], [-4.013, 2.007, 0.0], [-4.013, 6.02, 0.0], [-8.027, 10.033, 0.0], [0.0, 2.007, 0.0], [0.0, 6.02, 0.0], [-2.007, 6.02, 1.419], [-6.02, 2.007, 1.419], [2.007, 6.02, 1.419], [-2.007, 2.007, 1.419], [-6.02, 6.02, 1.419], [-6.02, 10.033, 1.419], [-10.033, 6.02, 1.419], [-2.007, 8.027, 2.838], [-6.02, 4.013, 2.838], [2.007, 8.027, 2.838], [-2.007, 4.013, 2.838], [-6.02, 8.027, 2.838], [-10.033, 4.013, 2.838], [-10.033, 8.027, 2.838], [0.0, 4.013, 4.257], [0.0, 8.027, 4.257], [-8.027, 8.027, 4.257], [0.0, 0.0, 4.257], [-4.013, 4.013, 4.257], [-4.013, 8.027, 4.257], [-8.027, 4.013, 4.257], [0.12, 6.036, 5.711], [-4.205, 2.048, 5.666], [-8.04, 9.993, 5.69], [-0.012, 1.959, 5.785], [-3.933, 6.023, 5.75], [-3.965, 10.049, 5.651], [-8.028, 6.002, 5.644], [-9.94, 5.032, 6.884], [-6.049, 5.181, 6.89], [-5.99, 10.365, 7.06], [-2.305, 2.142, 7.179], [2.046, 5.649, 7.24], [-6.148, 2.494, 7.301], [-1.752, 6.165, 7.267], [-3.87, 6.279, 8.553], [-0.203, 1.694, 8.595], [-1.899, 4.054, 8.95], [-2.094, 8.432, 8.967], [-5.094, 8.647, 9.011], [0.95, 4.123, 9.031], [-8.054, 8.37, 9.067], [-7.849, 3.442, 9.132], [2.506, 7.159, 9.089], [-6.462, 6.115, 9.151], [-4.63, 3.786, 9.157], [-9.531, 5.918, 9.16], [-3.357, 1.039, 9.165], [-6.996, 11.351, 9.172], [-5.218, 10.444, 11.208], [-2.025, 5.648, 11.221], [-0.389, 3.248, 11.212], [-6.251, 2.706, 11.233], [-7.89, 5.123, 11.219], [0.991, 5.908, 11.218], [-3.588, 8.04, 11.222], [-3.305, 2.94, 11.257], [-6.53, 7.78, 11.266], [-4.944, 5.38, 11.267], [-8.142, 10.154, 11.271], [-1.705, 0.558, 11.265], [-0.65, 8.313, 11.284], [-9.478, 7.518, 11.276], [-10.82, 4.853, 11.289], [-0.471, 4.936, 12.395], [-3.674, 9.742, 12.409], [-3.4, 4.66, 12.43], [-6.356, 4.388, 12.431], [-4.738, 1.982, 12.436], [-2.078, 7.331, 12.441], [-9.295, 4.12, 12.441], [-6.614, 9.469, 12.453], [-1.79, 2.254, 12.453], [-5.011, 7.071, 12.456], [0.888, 7.602, 12.445], [2.468, 5.197, 12.449], [-7.955, 6.799, 12.456], [1.135, 2.533, 12.458], [3.823, 7.86, 12.466], [-7.768, 3.405, 13.609], [-0.543, 6.618, 13.604], [-1.875, 3.957, 13.616], [-4.822, 3.679, 13.623], [-2.156, 9.034, 13.617], [-3.488, 6.353, 13.625], [-5.083, 8.768, 13.624], [1.044, 4.225, 13.623], [-6.433, 6.08, 13.637], [-3.216, 1.273, 13.639], [-6.692, 11.165, 13.639], [-0.275, 1.544, 13.638], [-8.041, 8.495, 13.644], [-9.375, 5.818, 13.639], [2.398, 6.89, 13.641], [-6.241, 2.702, 15.928], [-4.902, 5.377, 15.934], [-7.847, 5.106, 15.933], [-10.789, 4.844, 15.939], [-3.563, 8.056, 15.93], [-6.505, 7.787, 15.935], [-9.458, 7.52, 15.935], [-0.356, 3.243, 15.933], [-3.296, 2.976, 15.93], [-5.165, 10.462, 15.934], [-8.113, 10.195, 15.94], [0.977, 5.915, 15.933], [-1.957, 5.649, 15.928], [-1.692, 0.564, 15.938], [-0.626, 8.319, 15.928], [-7.764, 3.408, 18.241], [-6.427, 6.084, 18.24], [-9.369, 5.817, 18.24], [-0.273, 1.537, 18.24], [-5.089, 8.759, 18.241], [-8.031, 8.492, 18.241], [1.064, 4.212, 18.241], [-1.88, 3.945, 18.24], [-4.823, 3.676, 18.239], [-6.693, 11.167, 18.241], [2.402, 6.887, 18.241], [-0.542, 6.62, 18.241], [-3.485, 6.352, 18.239], [-3.218, 1.269, 18.238], [-2.147, 9.028, 18.239], [-6.346, 4.387, 19.418], [-5.008, 7.062, 19.418], [-7.949, 6.794, 19.419], [1.148, 2.514, 19.418], [-3.671, 9.738, 19.418], [-6.612, 9.47, 19.419], [2.486, 5.189, 19.418], [-0.46, 4.922, 19.418], [-3.405, 4.655, 19.416], [-9.287, 4.119, 19.419], [3.824, 7.865, 19.417], [0.878, 7.598, 19.417], [-2.067, 7.331, 19.418], [-1.798, 2.247, 19.416], [-4.742, 1.979, 19.417], [-6.267, 2.692, 20.603], [-4.93, 5.367, 20.603], [-7.869, 5.1, 20.606], [-10.81, 4.832, 20.603], [-3.592, 8.043, 20.605], [-6.531, 7.775, 20.606], [-9.472, 7.507, 20.604], [-0.377, 3.227, 20.601], [-3.324, 2.96, 20.601], [-5.194, 10.451, 20.604], [-8.134, 10.183, 20.603], [0.96, 5.903, 20.601], [-1.987, 5.635, 20.601], [-1.714, 0.552, 20.601], [-0.648, 8.311, 20.602], [-7.805, 3.404, 22.922], [-6.462, 6.08, 22.923], [-9.396, 5.809, 22.921], [-0.293, 1.529, 22.904], [-5.129, 8.764, 22.922], [-8.057, 8.491, 22.915], [1.044, 4.206, 22.899], [-1.91, 3.938, 22.898], [-4.869, 3.673, 22.911], [-6.717, 11.167, 22.919], [2.383, 6.881, 22.902], [-0.578, 6.608, 22.897], [-3.528, 6.344, 22.91], [-3.246, 1.263, 22.892], [-2.191, 9.028, 22.908]]}, "structure_relaxed_in_r2scan": {"lattice_angstrom": [[4.013, 8.027, 0.0], [-12.04, 4.013, 0.0], [2.949, -2.929, 38.68]], "species": ["Ti", "Ti", "Ti", "Ti", "Ti", "Ti", "Ti", "Ti", "Ti", "Ti", "Ti", "Ti", "Ti", "Ti", "Ti", "C", "C", "C", "C", "C", "C", "C", "C", "C", "C", "C", "C", "C", "C", "C", "Ti", "Ti", "Ti", "Ti", "Ti", "Ti", "Ti", "Ti", "Ti", "Ti", "Ti", "Ti", "Ti", "Ti", "Ti", "Ge", "Ge", "Ge", "Ge", "Ge", "Ge", "Ge", "Ge", "Ge", "Ge", "Ge", "Ti", "Ti", "Ge", "Ge", "Ge", "Ge", "Ge", "Ge", "Ge", "Ge", "Ge", "Ge", "Ge", "Ge", "Ge", "Ge", "Ge", "Ge", "Ge", "Ge", "Ge", "Ge", "Ge", "Ge", "Ge", "Ge", "Ge", "Ge", "Ge", "Ge", "Ge", "Ge", "Ge", "Ge", "Ge", "Ge", "Ge", "Ge", "Ge", "Ge", "Ge", "Ge", "Ge", "Ge", "Ge", "Ge", "Ge", "Ge", "Ge", "Ge", "Ge", "Ge", "Ge", "Ge", "Ge", "Ge", "Ge", "Ge", "Ge", "Ge", "Ge", "Ge", "Ge", "Ge", "Ge", "Ge", "Ge", "Ge", "Ge", "Ge", "Ge", "Ge", "Ge", "Ge", "Ge", "Ge", "Ge", "Ge", "Ge", "Ti", "Ti", "Ge", "Ge", "Ge", "Ge", "Ge", "Ge", "Ge", "Ge", "Ge", "Ge", "Ge", "Ge", "Ti", "Ti", "Ti", "Ti", "Ti", "Ti", "Ti", "Ti", "Ti", "Ti", "Ti", "Ti", "Ti", "Ti", "Ti", "C", "C", "C", "C", "C", "C", "C", "C", "C", "C", "C", "C", "C", "C", "C", "Ti", "Ti", "Ti", "Ti", "Ti", "Ti", "Ti", "Ti", "Ti", "Ti", "Ti", "Ti", "Ti", "Ti", "Ti", "Al", "Al", "Al", "Al", "Al", "Al", "Al", "Al", "Al", "Al", "Al", "Al", "Al", "Al", "Al", "Ti", "Ti", "Ti", "Ti", "Ti", "Ti", "Ti", "Ti", "Ti", "Ti", "Ti", "Ti", "Ti", "Ti", "Ti", "C", "C", "C", "C", "C", "C", "C", "C", "C", "C", "C", "C", "C", "C", "C", "Ti", "Ti", "Ti", "Ti", "Ti", "Ti", "Ti", "Ti", "Ti", "Ti", "Ti", "Ti", "Ti", "Ti", "Ti", "Al", "Al", "Al", "Al", "Al", "Al", "Al", "Al", "Al", "Al", "Al", "Al", "Al", "Al", "Al"], "cartesian_positions_angstrom": [[-7.474, 3.053, -13.498], [-1.859, 8.695, -13.493], [-6.131, 5.732, -13.517], [-3.166, 6.017, -13.496], [-4.517, 3.312, -13.496], [-4.792, 8.406, -13.498], [-0.232, 6.264, -13.486], [-6.412, 10.837, -13.475], [2.698, 6.549, -13.472], [1.114, 8.967, -13.464], [-1.565, 3.6, -13.439], [-9.102, 5.465, -13.454], [1.358, 3.851, -13.446], [-7.756, 8.126, -13.481], [0.027, 1.192, -13.424], [-4.588, 5.042, -12.349], [-4.88, 10.102, -12.32], [-0.321, 7.986, -12.342], [-5.949, 2.337, -12.285], [-7.562, 4.766, -12.343], [-6.227, 7.393, -12.337], [-3.282, 7.715, -12.297], [-1.642, 5.309, -12.284], [1.286, 5.544, -12.288], [-7.82, 9.853, -12.299], [-0.048, 2.892, -12.235], [2.626, 8.241, -12.262], [-2.996, 2.619, -12.265], [-10.507, 4.477, -12.241], [-9.146, 7.134, -12.264], [-6.009, 4.06, -11.233], [-6.287, 9.084, -11.216], [-1.718, 7.04, -11.16], [1.172, 7.254, -11.152], [-9.226, 8.854, -11.14], [-3.1, 4.348, -11.151], [-8.963, 3.747, -11.096], [-3.369, 9.427, -11.091], [-1.471, 1.932, -11.038], [-10.573, 6.174, -11.025], [-4.693, 6.708, -11.121], [-4.414, 1.612, -11.084], [-0.137, 4.596, -11.045], [-7.617, 6.42, -11.075], [-7.919, 11.529, -11.026], [-7.165, 3.901, -9.093], [-6.294, 10.354, -9.082], [2.356, 6.329, -9.048], [-2.95, 6.187, -9.057], [-4.682, 3.422, -9.119], [1.408, 8.841, -8.999], [-9.826, 4.864, -8.785], [-1.668, 3.93, -8.794], [-1.979, 8.623, -8.888], [-9.942, 7.704, -8.821], [-6.077, 7.836, -8.827], [-0.273, 6.372, -8.596], [-0.128, 1.853, -8.34], [-8.025, 11.453, -7.566], [-0.144, 8.38, -7.107], [-4.074, 8.022, -7.327], [-8.002, 7.817, -7.2], [0.23, 4.145, -7.059], [-3.592, 4.047, -7.056], [-8.229, 4.036, -6.975], [0.006, 1.954, -5.737], [0.001, 6.156, -5.68], [-8.006, 5.999, -5.616], [-8.019, 9.85, -5.72], [-4.008, 2.164, -5.57], [-4.002, 6.104, -5.729], [-4.058, 9.953, -5.724], [-6.02, 10.033, -4.257], [-10.033, 6.02, -4.257], [-6.02, 2.007, -4.257], [-6.02, 6.02, -4.257], [2.007, 6.02, -4.257], [-2.007, 2.007, -4.257], [-2.007, 6.02, -4.257], [-10.033, 4.013, -2.838], [-10.033, 8.027, -2.838], [-6.02, 4.013, -2.838], [-6.02, 8.027, -2.838], [2.007, 8.027, -2.838], [-2.007, 4.013, -2.838], [-2.007, 8.027, -2.838], [-4.013, 8.027, -1.419], [-8.027, 4.013, -1.419], [0.0, 8.027, -1.419], [-4.013, 4.013, -1.419], [-8.027, 8.027, -1.419], [0.0, 0.0, -1.419], [0.0, 4.013, -1.419], [-4.013, 10.033, 0.0], [-8.027, 6.02, 0.0], [-4.013, 2.007, 0.0], [-4.013, 6.02, 0.0], [-8.027, 10.033, 0.0], [0.0, 2.007, 0.0], [0.0, 6.02, 0.0], [-2.007, 6.02, 1.419], [-6.02, 2.007, 1.419], [2.007, 6.02, 1.419], [-2.007, 2.007, 1.419], [-6.02, 6.02, 1.419], [-6.02, 10.033, 1.419], [-10.033, 6.02, 1.419], [-2.007, 8.027, 2.838], [-6.02, 4.013, 2.838], [2.007, 8.027, 2.838], [-2.007, 4.013, 2.838], [-6.02, 8.027, 2.838], [-10.033, 4.013, 2.838], [-10.033, 8.027, 2.838], [0.0, 4.013, 4.257], [0.0, 8.027, 4.257], [-8.027, 8.027, 4.257], [0.0, 0.0, 4.257], [-4.013, 4.013, 4.257], [-4.013, 8.027, 4.257], [-8.027, 4.013, 4.257], [0.18, 6.016, 5.723], [-4.169, 2.057, 5.715], [-8.058, 10.02, 5.658], [-0.069, 1.965, 5.724], [-3.915, 6.023, 5.717], [-3.989, 10.046, 5.736], [-8.036, 6.028, 5.609], [-10.002, 5.244, 6.813], [-6.043, 5.37, 6.836], [-6.069, 10.765, 6.866], [-2.192, 2.145, 7.143], [2.109, 5.582, 7.257], [-6.123, 2.91, 7.165], [-1.708, 5.91, 7.249], [-3.82, 6.099, 8.534], [-0.208, 1.512, 8.749], [-1.693, 3.897, 9.033], [-1.732, 7.569, 9.251], [-4.708, 8.488, 9.104], [1.06, 4.029, 9.086], [-7.927, 8.198, 9.088], [-7.732, 3.251, 9.152], [2.636, 6.975, 9.183], [-6.352, 6.015, 9.198], [-4.536, 3.586, 9.183], [-9.533, 5.751, 9.176], [-3.072, 0.971, 9.193], [-6.809, 11.03, 9.189], [-5.046, 10.251, 11.233], [-1.834, 5.514, 11.264], [-0.246, 3.061, 11.256], [-6.102, 2.525, 11.278], [-7.742, 4.943, 11.22], [1.124, 5.752, 11.261], [-3.404, 7.859, 11.314], [-3.141, 2.792, 11.265], [-6.36, 7.623, 11.283], [-4.791, 5.209, 11.282], [-7.997, 9.983, 11.299], [-1.548, 0.41, 11.307], [-0.458, 8.164, 11.324], [-9.35, 7.353, 11.284], [-10.689, 4.66, 11.282], [-0.313, 4.771, 12.437], [-3.513, 9.575, 12.451], [-3.246, 4.502, 12.437], [-6.207, 4.219, 12.438], [-4.575, 1.828, 12.465], [-1.896, 7.172, 12.52], [-9.148, 3.948, 12.438], [-6.462, 9.3, 12.468], [-1.64, 2.096, 12.492], [-4.856, 6.897, 12.477], [1.046, 7.441, 12.491], [2.616, 5.025, 12.467], [-7.812, 6.633, 12.438], [1.282, 2.351, 12.461], [3.973, 7.69, 12.479], [-7.621, 3.248, 13.626], [-0.372, 6.453, 13.651], [-1.728, 3.8, 13.638], [-4.67, 3.524, 13.636], [-1.99, 8.883, 13.657], [-3.334, 6.181, 13.652], [-4.934, 8.599, 13.648], [1.199, 4.046, 13.638], [-6.295, 5.916, 13.638], [-3.062, 1.119, 13.671], [-6.538, 10.997, 13.645], [-0.119, 1.373, 13.663], [-7.886, 8.317, 13.65], [-9.219, 5.651, 13.636], [2.556, 6.722, 13.661], [-6.067, 2.555, 15.938], [-4.737, 5.221, 15.939], [-7.677, 4.952, 15.937], [-10.609, 4.684, 15.943], [-3.389, 7.897, 15.945], [-6.338, 7.623, 15.938], [-9.282, 7.35, 15.936], [-0.181, 3.082, 15.944], [-3.121, 2.822, 15.941], [-4.988, 10.307, 15.94], [-7.934, 10.032, 15.944], [1.166, 5.747, 15.949], [-1.787, 5.486, 15.948], [-1.517, 0.404, 15.95], [-0.443, 8.165, 15.95], [-7.625, 3.255, 18.246], [-6.288, 5.929, 18.245], [-9.228, 5.661, 18.247], [-0.132, 1.382, 18.248], [-4.949, 8.604, 18.246], [-7.892, 8.337, 18.246], [1.206, 4.057, 18.25], [-1.736, 3.79, 18.249], [-4.681, 3.522, 18.246], [-6.552, 11.014, 18.247], [2.544, 6.733, 18.248], [-0.399, 6.465, 18.247], [-3.345, 6.197, 18.247], [-3.075, 1.115, 18.246], [-2.006, 8.873, 18.245], [-6.205, 4.234, 19.423], [-4.867, 6.909, 19.424], [-7.809, 6.642, 19.424], [1.29, 2.361, 19.426], [-3.53, 9.584, 19.422], [-6.471, 9.317, 19.423], [2.627, 5.037, 19.426], [-0.317, 4.77, 19.425], [-3.262, 4.502, 19.423], [-9.146, 3.966, 19.425], [3.964, 7.713, 19.424], [1.02, 7.446, 19.423], [-1.924, 7.178, 19.422], [-1.655, 2.094, 19.425], [-4.6, 1.827, 19.422], [-6.124, 2.538, 20.6], [-4.787, 5.213, 20.601], [-7.727, 4.945, 20.603], [-10.668, 4.679, 20.601], [-3.447, 7.89, 20.601], [-6.389, 7.622, 20.602], [-9.329, 7.354, 20.604], [-0.234, 3.074, 20.603], [-3.18, 2.806, 20.601], [-5.051, 10.297, 20.601], [-7.991, 10.031, 20.602], [1.104, 5.751, 20.602], [-1.841, 5.482, 20.6], [-1.572, 0.399, 20.604], [-0.504, 8.157, 20.6], [-7.685, 3.245, 22.915], [-6.356, 5.923, 22.911], [-9.279, 5.648, 22.913], [-0.174, 1.371, 22.908], [-5.0, 8.612, 22.914], [-7.936, 8.339, 22.905], [1.161, 4.056, 22.896], [-1.787, 3.779, 22.89], [-4.746, 3.508, 22.901], [-6.591, 11.011, 22.916], [2.497, 6.724, 22.9], [-0.454, 6.457, 22.893], [-3.411, 6.193, 22.906], [-3.125, 1.094, 22.892], [-2.065, 8.869, 22.904]]}}], "notes_on_the_results": {"notes": ["the relaxation of cell 2 stopped before it had settled, so those values aren't a fully relaxed interface's", "a negative interface energy may mean that the two crystals gain by reacting, or may come from where a free chemical potential was put in its range. The barrier is that of the arrangements found, and another search could give a different one", "the search could add or remove atoms at the chemical potentials given, as if from a reservoir, and the interface energy includes what that gained; had the two crystals been their only source, with pure elements left over, the same cells would give 1.45 J/m², or less if those elements reacted in turn"]}, "run_times": ["structure search with the learned potential PET-MAD, 2 runs (222 to 269 atoms): 1,532 to 1,722 s each on 16 vCPUs (AMD EPYC).", "r²SCAN relaxation in our DFT code, 2 runs (222 to 269 atoms): 815 to 2,518 s each on 60 vCPUs (AMD EPYC).", "r²SCAN single point in our DFT code (222 atoms): 866 s on 60 vCPUs (AMD EPYC).", "r²SCAN single point in our DFT code (269 atoms): 243 s on 60 vCPUs (AMD EPYC)."]}